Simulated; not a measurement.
{"formula": "NiSbP", "space_group": "P2_13", "property": "relaxed structure and formation energy", "method": {"name": "r²SCAN", "program": "dft", "known_error": "On compounds other than oxides and halides in our tests, it missed measured formation enthalpies by 0.06 eV per atom and volumes by 1.6% on average. Its competing phases and elements may have used any of our builds. Put on one zero, their energies agreed within 0.13 meV per atom in nine of ten, but about one magnetic run in fifty ended in another state."}, "notes": ["A learned potential took the relaxation's first steps, and DFT finished it. No distortion of lower symmetry was looked for, except any that an order of spins or orbitals brings, so the crystal may be unstable against one.", "The values with spin–orbit coupling rest on a further run, with no atom moved. All the others leave it out.", "The hull is built from a list of measured and predicted phases of these elements, in the same method. Most of those were relaxed by a learned potential and then loosely by DFT, which in a few left the potential's cell as it was.", "In our tests the cohesive energies of 22 transition metals missed by 0.4 eV per atom on average, and a compound carries its elements' errors in proportion.", "The states at the Fermi level are averaged over about 0.1 eV.", "Our list of phases has no other structure of this formula, so none was compared."], "structure": {"cell": {"a": 5.858}, "sites": [["Ni", "4a", 0.2715, 0.2715, 0.2715], ["Sb", "4a", 0.626, 0.626, 0.626], ["P", "4a", 0.8754, 0.8754, 0.8754]], "relaxed_in": "r²SCAN", "before_relaxation": {"source": "a calculated one from the Alexandria database", "space_group": "P2_13", "cell": {"a": 5.888}, "sites": [["Ni", "4a", 0.2745, 0.2745, 0.2745], ["Sb", "4a", 0.624, 0.624, 0.624], ["P", "4a", 0.876, 0.876, 0.876]]}}, "values": {"formation_energy_eV_per_atom": -0.233, "energy_above_hull_meV_per_atom": 92, "cohesive_energy_eV_per_atom": 3.76, "band_gap_eV": 0.0, "states_at_fermi_level_per_eV_per_atom": 0.25, "unenhanced_sommerfeld_coefficient_mJ_per_K2_per_mol_of_atoms": 0.58, "density_g_per_cm3": 6.98, "volume_Å3_per_atom": 16.75, "magnetic_order": "none", "formation_energy_with_spin_orbit_eV_per_atom": -0.231, "band_gap_with_spin_orbit_eV": 0.0, "states_at_fermi_level_with_spin_orbit_per_eV_per_atom": 0.24, "dimensions_of_bonding": 3, "is_polar": false, "nearest_neighbours_Å": {"Ni–P": 2.32, "Sb–P": 2.53}, "neighbours": {"Ni": "3 P at 2.32 Å and 3 Sb at 2.55 Å", "Sb": "1 P at 2.53 Å and 3 Ni at 2.55 Å [6 more P at 3.27 to 3.28 Å]", "P": "3 Ni at 2.32 Å and 1 Sb at 2.53 Å"}, "shortest_distances_of_other_pairs_Å": {"Sb–Sb": 3.59, "Ni–Ni": 3.98}, "lowest_mixture_of_other_formulas": [{"formula": "Ni5P4", "space_group": "P6_3mc", "share_of_atoms": 0.5, "formation_energy_eV_per_atom": -0.504, "structure_is_from": "the Materials Project"}, {"formula": "Sb", "share_of_atoms": 0.333}, {"formula": "NiP2", "space_group": "Pnnm", "share_of_atoms": 0.167, "formation_energy_eV_per_atom": -0.436, "structure_is_by_analogy": true}], "energy_above_that_mixture_meV_per_atom": 92}, "notes_on_the_results": {"notes": ["Through its 3 P, Ni shares corners with 6 Ni (Ni–P–Ni 118°). That count leaves out Sb.", "The formation energy is relative to ferromagnetic fcc Ni, rhombohedral Sb and black P (measured enthalpies usually start from red P or else from white P, which lies higher).", "The NiP₂ in the mixture lies 20 meV per atom below a measured form, which is in space group C2/c (COD 1526196).", "No lower state came from starting with parallel spins.", "It has no gap, as the valence and conduction bands overlap, by at least 0.32 eV.", "With spin–orbit coupling it has no gap, as the valence and conduction bands overlap by at least 0.35 eV. Without it there is none, as they overlap by at least 0.32 eV. The two overlaps come from different k-points, so a change in them needn't all be the coupling's."]}, "run_times": {"relaxation_and_ground_state": ["The learned potential PET-OMat, first guess at the structure, which DFT may not use (12 atoms): 9 s on 4 vCPUs (AMD EPYC).", "r²SCAN single point, 5 runs (12 atoms): from 9 s (250 k-points, light settings) to 21 s (250 k-points, spin-polarised, light settings) on 4 vCPUs (AMD EPYC), summing to 77 s.", "r²SCAN relaxation (12 atoms, 250 k-points, 6 steps): 10 s on 16 vCPUs (Intel Xeon).", "r²SCAN single point with band energies, 3 runs (12 atoms, 250 k-points): from 14 s (bands at 14 k-points) to 19 s (bands at 69 k-points) on 4 vCPUs (AMD EPYC), summing to 49 s.", "r²SCAN single point with band energies (12 atoms, 250 k-points, bands at 229 k-points): 13 s on 16 vCPUs (AMD EPYC).", "r²SCAN single point with density of states (12 atoms, 5×5×5 k-mesh, 10×10×10 k-mesh for the density of states): 17 s on 4 vCPUs (AMD EPYC).", "r²SCAN+SOC single point with density of states (12 atoms, 5×5×5 k-mesh, 10×10×10 k-mesh for the density of states): 23 s on 16 vCPUs (AMD EPYC).", "r²SCAN+SOC single point with band energies (12 atoms, 5×5×5 k-mesh, bands at 9 k-points): 10 s on 16 vCPUs (AMD EPYC).", "Together these used 25 vCPU-minutes."]}}